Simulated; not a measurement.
{"formula": "P2S7", "space_group": "P-1", "property": "Seebeck coefficient against doping and temperature", "of": {"carriers": "electrons"}, "method": {"name": "Boltzmann equation at a constant relaxation time, on HSE06's bands with spin–orbit coupling, as our own script fitted them to its levels and r²SCAN's", "program": "The DFT code and BoltzTraP2 26.3.1", "known_error": "In our only tests with gaps over 1 eV in r²SCAN, on three oxides and TiCoSb, whose gaps reach 2.2 eV, it fell short of all 14 measured coefficients, typically by a third. Our checks add no k-points between the lines that a note describes, so a value can occasionally be off by several times what they show, above all where many bands cross near an edge, as in a supercell."}, "notes": ["Each mass is that of one parabolic band with as many electrons and the same conductivity or Seebeck coefficient.", "While one sign of carrier conducts, the coefficient depends on how the relaxation time changes with energy, and not on its length. The second set of values has scattering in proportion to the density of states, which in doped crystals missed measurements by more, nearly always falling short, and sometimes had the wrong sign.", "The highest power factor is sought among the dopings of 10¹⁷ to 10²¹ per cm³ that give the coefficient the carriers' own sign, and leave the Fermi level within 0.5 eV of the gap.", "Doping only moves the Fermi level in the static crystal's bands, which is crude at 10²¹ per cm³. Phonon drag and polarons are left out, and whether the crystal can be so doped or so heated isn't calculated.", "The remaining notes are on the crystal's structure and ground state.", "The gap in r²SCAN+rVV10 is typically 20 to 30% too narrow, by our tests."], "caution": "Some of these results are doubtful; see the notes after them.", "structure": {"cell": {"a": 6.018, "b": 6.497, "c": 11.102, "alpha": 82.86, "beta": 89.82, "gamma": 85.2}, "sites": [["P", "2i", 0.0546, 0.1703, 0.0644], ["P", "2i", 0.3698, 0.198, 0.5056], ["S", "2i", 0.1567, 0.8474, 0.087], ["S", "2i", 0.1489, 0.7716, 0.7863], ["S", "2i", 0.2426, 0.2507, 0.6774], ["S", "2i", 0.2836, 0.3618, 0.0487], ["S", "2i", 0.2728, 0.4318, 0.3891], ["S", "2i", 0.2834, 0.9, 0.472], ["S", "2i", 0.3747, 0.9915, 0.7872]], "relaxed_in": "r²SCAN+rVV10", "starting_structure": "a calculated one from the Materials Project"}, "values": {"net_doping_per_cm3": [1e+18, 1e+19, 1e+20, 1e+21], "seebeck_coefficient_microvolt_per_K": {"300 K": [-582, -384, -190, -54], "600 K": [-662, -464, -269, -104], "900 K": [-713, -514, -318, -136]}, "seebeck_coefficient_with_scattering_by_density_of_states_microvolt_per_K": {"300 K": [-554, -356, -164, -7], "600 K": [-620, -421, -224, -50], "900 K": [-665, -466, -269, -91]}, "seebeck_coefficient_by_axis_microvolt_per_K": {"best conducting": {"300 K": [-588, -390, -196, -48], "600 K": [-662, -464, -268, -98], "900 K": [-710, -511, -315, -133]}, "second": {"300 K": [-566, -368, -175, -71], "600 K": [-661, -463, -270, -122], "900 K": [-720, -522, -326, -148]}, "third": {"300 K": [-568, -372, null, -78], "600 K": [-684, -486, -293, -112], "900 K": [-726, -527, -330, -134]}}, "conductivity_over_relaxation_time_1e18_per_ohm_m_s": {"300 K": [0.017, 0.17, 1.6, 12], "600 K": [0.014, 0.14, 1.4, 11], "900 K": [0.012, 0.12, 1.2, 10]}, "conductivity_over_relaxation_time_by_axis_1e18_per_ohm_m_s": {"best conducting": {"300 K": [0.036, 0.36, 3.6, 28], "600 K": [0.032, 0.32, 3.1, 25], "900 K": [0.027, 0.27, 2.7, 22]}, "second": {"300 K": [0.013, 0.13, 1.2, 8.0], "600 K": [0.011, 0.1, 1.0, 8.4], "900 K": [0.0092, 0.091, 0.9, 7.9]}, "third": {"300 K": [0.0008, 0.0079, null, 0.86], "600 K": [0.00073, 0.0073, 0.072, 0.74], "900 K": [0.00068, 0.0068, 0.068, 0.63]}}, "fermi_level_above_the_conduction_band_bottom_eV": {"300 K": [-0.12, -0.06, 0.01, 0.16], "600 K": [-0.28, -0.16, -0.04, 0.14], "900 K": [-0.48, -0.3, -0.11, 0.11]}, "conductivity_mass_in_electron_masses": {"300 K": [1.7, 1.7, 1.7, 2.3], "600 K": [1.9, 2.0, 2.0, 2.5], "900 K": [2.3, 2.3, 2.3, 2.7]}, "seebeck_mass_in_electron_masses": {"300 K": [2.0, 2.0, 1.9, 1.8], "600 K": [1.9, 1.8, 1.8, 1.9], "900 K": [1.8, 1.8, 1.8, 1.8]}, "highest_power_factor_over_relaxation_time_1e10_W_per_m_K2_s": {"300 K": 6.1, "600 K": 13, "900 K": 20}, "doping_at_that_power_factor_per_cm3": {"300 K": 1e+20, "600 K": 4e+20, "900 K": 7e+20}, "seebeck_coefficient_at_that_power_factor_microvolt_per_K": {"300 K": -163, "600 K": -155, "900 K": -167}, "gap_of_these_bands_eV": 2.73}, "ground_state": {"method": "r²SCAN+rVV10", "program": "dft", "energy_above_hull_meV_per_atom": 0, "magnetic_order": "none"}, "notes_on_the_results": {"notes": ["The bands are r²SCAN's, corrected by a fit to HSE06's own levels at 45 k-points. Near the edges the fit misses a point that is left out of it by about 4 meV, on average.", "The bands have a gap of 2.73 eV, against a gap of 2.04 eV in r²SCAN with spin–orbit coupling.", "Within 0.3 eV of their bottom, the conduction bands have minima at the zone-boundary point k = (0.5, 0, −0.5) (one valley) and at the zone-boundary point k = (0.5, 0, −0.5) (one valley, 0.19 eV higher). Here k is in the reciprocal axes of the conventional cell. Valleys with a barrier of under 15 meV between them count as one. Where two bands cross, the interpolation can make the crossing look like a valley.", "The sums count the calculated bands' states within 1.2 eV of the band edges, with BoltzTraP2's limit on the Fermi function's argument (fd._FD_XMAX) set to 60. For the second set, our script finds the mean squared velocity at each energy in bins of 0.005 meV, on up to eight randomly shifted k-meshes.", "BoltzTraP2 interpolated the bands from 1,419 k-points that symmetry leaves distinct, and misses further points near the edges by about 1 meV. The crystal's lattice planes lie up to 11.0 Å apart, so each k-point near a band edge was put on a line of 16 across the zone, at right angles to those planes. As a check, the sums were repeated with lines of half as many, and with a Fourier series that is smoother from one line to the next, each time with other random shifts. That changes the given tables of Seebeck coefficients and conductivities by 1% or less, with a coefficient's size taken as at least 86 μV/K and at most 500. The values along an axis are null wherever it conducts under 2% as well as the best, since the fit's errors of a few meV can exceed the bands' own dispersion along it.", "The values without an axis are for grains of all orientations side by side. In so low a symmetry the axes are the conductivity's principal ones, which are found anew at each doping and temperature. It can conduct under 5% as well along the third as it does at best, so the coefficient there is of little use."]}, "run_times": {"this_property": ["r²SCAN single point (18 atoms, 24 k-points): 8 s on 4 vCPUs (AMD EPYC).", "r²SCAN single point (18 atoms, 100 k-points): 7 s on 16 vCPUs (AMD EPYC).", "r²SCAN single point with band energies, 3 runs (18 atoms, 24 k-points): from 5 s (bands at 15 k-points) to 11 s (bands at 131 k-points) on 16 vCPUs (AMD EPYC), summing to 22 s.", "r²SCAN+SOC single point with band energies, 6 runs (18 atoms, 24 k-points): from 12 s (bands at 6 k-points) to 65 s (bands at 121 k-points) on 16 vCPUs (AMD EPYC), summing to 3.2 min.", "Gaussian-process model of a hybrid's correction to the bands, 3 runs: 2 to 3 s each on 4 vCPUs (Intel Xeon), summing to 7 s.", "HSE06+SOC single point with band energies, 2 runs (18 atoms, 8 k-points, light settings): 1.7 min (bands at 17 k-points) and 2.2 min (bands at 22 k-points) on 16 vCPUs (AMD EPYC).", "r²SCAN+SOC single point with band energies, 9 runs (18 atoms, 24 k-points): from 72 s to 7.6 min (both of those: bands at 126 k-points) on 16 vCPUs (Intel Xeon), summing to 29 min.", "BoltzTraP2, band interpolation and Boltzmann transport, 3 runs (18 atoms, 14 bands): from 14 s (711 irreducible k-points) to 34 s (1,419 irreducible k-points) on 4 vCPUs (Intel Xeon), summing to 69 s.", "BoltzTraP2, band interpolation and search for valleys (18 atoms, 14 bands, 293 irreducible k-points): 2 s on 4 vCPUs (Intel Xeon).", "Together these used 9.9 vCPU-hours."]}}